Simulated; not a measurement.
{"formula": "Na3LaP2", "space_group": "P-3m1", "property": "effective masses", "method": {"name": "r²SCAN without spin–orbit coupling or phonons, as the bare bands' conductivity masses, averaged over each edge's carriers at 300 K", "program": "The DFT code and BoltzTraP2 26.3.1", "known_error": "In our tests against HSE06 with spin–orbit coupling, r²SCAN's mean masses were 8% off for the electrons of 12 semiconductors and 13% off for the holes of nine, which were mostly too light."}, "notes": ["A carrier's mass is the harmonic mean over directions.", "The distance to the next band is the least at one k-point, among the states within 0.1 eV of the edge.", "Coordinates of k are in the reciprocal axes of the conventional cell.", "The remaining notes are on the crystal's structure and ground state.", "The gap in r²SCAN is typically 20 to 30% too narrow, by our tests."], "values": {"electron_mass_mₑ": 0.77, "electron_masses_by_direction_mₑ": {"in the ab plane": 0.53, "along c": 8.6}, "electron_density_of_states_mass_mₑ": 3.0, "effective_density_of_conduction_states_at_300_K_per_cm3": 1.3e+20, "conduction_bottom_at": "M", "distance_to_the_next_conduction_band_eV": 0.87, "hole_mass_mₑ": 0.85, "hole_masses_by_direction_mₑ": {"in the ab plane": 2.0, "along c": 0.39}, "hole_density_of_states_mass_mₑ": 3.0, "effective_density_of_valence_states_at_300_K_per_cm3": 1.3e+20, "valence_top_at": "near k = (0.06, 0.06, 0)", "distance_to_the_next_valence_band_eV": 0.09}, "structure": {"cell": {"a": 4.615, "c": 7.306}, "sites": [["Na", "1a", 0, 0, 0], ["Na", "2d", "1/3", "2/3", 0.1613], ["La", "1b", 0, 0, 0.5], ["P", "2d", "1/3", "2/3", 0.7299]], "relaxed_in": "r²SCAN", "starting_structure": "a calculated one from the Alexandria database"}, "ground_state": {"method": "r²SCAN", "program": "dft", "energy_above_hull_meV_per_atom": 60, "magnetic_order": "none"}, "run_times": {"this_property": ["r²SCAN single point with band energies, 5 runs (6 atoms, 100 k-points): from 7 s (bands at 1 k-point) to 16 s (bands at 261 k-points) on 4 vCPUs (Intel Xeon), summing to 51 s.", "r²SCAN single point with band energies, 2 runs (6 atoms, 100 k-points, bands at 320 k-points): 6 s each on 16 vCPUs.", "BoltzTraP2, band interpolation and Boltzmann transport (6 atoms, 4 bands, 815 irreducible k-points): 35 s on 4 vCPUs (Intel Xeon).", "Together these used 8.9 vCPU-minutes."]}}